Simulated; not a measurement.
{"formula": "Mg14FeGa", "space_group": "Amm2", "property": "orbital make-up of the electronic states", "method": {"name": "r²SCAN, with Löwdin's projections of the states", "program": "our DFT code", "known_error": "In our tests on 61 crystals, our DFT code and VASP agreed within 0.05 eV on a centre and 1 point on a share nine times in ten, but another choice of orbitals often changes a share by 10 to 60% of itself, and typically moves a centre by 0.1 eV, or by 0.3 for an early metal's d and 0.7 for a metal's p."}, "notes": ["Our DFT code projects the states on free atoms' orbitals, made orthogonal by Löwdin's method, and our own script averages over energy, so counts and shares are approximate.", "A shell's centre is the mean energy of the middle 80% of its filled states, over all its element's atoms, and its marks are the means around their 10% and 90% points. Its count includes its share of the bonds, so a formally empty shell has one too.", "Energies are from the Fermi level, and states are counted down to −12 eV, or −17 for Ga 4s and Ga 4p. A shell may have gaps between its marks, so its centre is a mean and needn't be a level. Weight in a distant band can pull a mark far out, and the centre too.", "Densities of states are of both spins, and are converged to about 5%, except beside narrow peaks and in dips. Those at the Fermi level are averaged over about 0.1 eV, so beside a steep edge they take in its tail.", "The remaining notes are on the crystal's structure and ground state.", "r²SCAN puts the magnetic metals Cr, Fe and Co too low in energy beside many of their compounds, so one that has been made can seem unstable, most of all where that element is among its competing phases.", "r²SCAN can give a metal moments that are too large, or that the real one lacks, and can choose the wrong order."], "caution": "Some of these results are doubtful; see the notes after them.", "values": {"filled_shells": {"Fe 3d": {"electrons_per_atom": 6.8, "centre_eV": -2.65, "lower_mark_eV": -3.7, "upper_mark_eV": -0.5}, "Ga 4s": {"electrons_per_atom": 1.7, "centre_eV": -6.16, "lower_mark_eV": -7.9, "upper_mark_eV": -2.1}, "Ga 4p": {"electrons_per_atom": 3.6, "centre_eV": -2.66, "lower_mark_eV": -5.2, "upper_mark_eV": -0.7}}, "states_at_the_fermi_level_per_eV_per_atom": 0.39, "mean_states_per_eV_per_atom_in_ranges_from_the_fermi_level": {"−1.5 to 0 eV": 0.43, "−0.3 to 0 eV": 0.39, "0 to 0.3 eV": 0.38, "0 to 1.5 eV": 0.47}, "shares_at_the_fermi_level_percent": {"Fe 3d": 14, "Ga 4p": 6, "Ga 4s": 1, "the rest": 79}, "states_at_the_fermi_level_per_eV_per_atom_of_its_element": {"Fe 3d": 0.86, "Ga 4s": 0.083, "Ga 4p": 0.38}}, "structure": {"cell": {"a": 10.008, "b": 6.309, "c": 10.693}, "sites": [["Mg", "2a", 0, 0, 0], ["Mg", "2a", 0, 0, 0.5007], ["Mg", "4c", 0.2514, 0, 0.6721], ["Mg", "4c", 0.2533, 0, 0.1684], ["Mg", "4d", 0, 0.2491, 0.2535], ["Mg", "4e", 0.5, 0.251, 0.7422], ["Mg", "8f", 0.2685, 0.2476, 0.9254], ["Fe", "2b", 0.5, 0, 0.9939], ["Ga", "2b", 0.5, 0, 0.5009]], "relaxed_in": "r²SCAN", "starting_structure": "a calculated one from the Alexandria database"}, "ground_state": {"method": "r²SCAN", "program": "our DFT code", "energy_above_hull_meV_per_atom": 88, "magnetic_order": "antiferromagnetic"}, "notes_on_the_results": {"notes": ["Within 1.5 eV of the Fermi level the density of states, per eV and atom and averaged over about 0.1 eV, is highest (0.55) at +1.30 eV. Within 1.5 eV of the Fermi level it is lowest (0.38) at +0.10 eV.", "The rest of the states lies in shells that aren't named, such as most elements' outer s, or in no orbital, as between the atoms. At the Fermi level it is so large that the named shells are a poor description. Most metals' empty p shells aren't projected on, so their neighbours' counts and shares take in part of that weight."]}, "run_times": {"this_property": ["Our DFT code, r²SCAN single point with density of states (32 atoms, 147 k-points, 576-point k-mesh for the density of states, spin-polarised): 13 min on 16 vCPUs (Intel Xeon)."]}}